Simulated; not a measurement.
{"formula": "C12H10N2O4S", "space_group": "P-1", "property": "relaxed structure and formation energy", "method": {"name": "r²SCAN+rVV10", "program": "dft", "known_error": "On molecular and organic crystals with hydrogen in our tests, none with a Hubbard U, it put 14 formation energies 0.1 eV per atom below their measured enthalpies, and made volumes 5% too small, on average. Its competing phases and elements may have used any of our builds. Put on one zero, their energies agreed within 0.13 meV per atom in nine of ten, but about one magnetic run in fifty ended in another state."}, "notes": ["The hull is built from a list of measured and predicted phases of these elements, in the same method. Most of those were relaxed by a learned potential and then loosely by DFT, which in a few left the potential's cell as it was.", "The formation energy leaves out zero-point energy, which matters with so much hydrogen, and in our tests those of compounds rich in N–H bonds lay 0.06 to 0.19 eV per atom below their measured enthalpies.", "The cohesive energy is relative to free atoms, and not to free molecules.", "An organic compound can lie far above the hull and still keep, since its bonds change only over high barriers.", "The groups are judged by their atoms' distances, and leave out bonds to metals.", "A label such as C1 counts that element's sites, in the structure's order.", "The formation energy is relative to graphite, H₂ molecules, O₂ molecules, N₂ molecules and orthorhombic S₈.", "Our list of phases has no other structure of this formula, so none was compared.", "In a crystal of molecules, the gap in r²SCAN+rVV10 was typically 35 to 45% narrower than by G₀W₀ in our tests."], "values": {"formation_energy_eV_per_atom": -0.143, "energy_above_hull_meV_per_atom": 361, "cohesive_energy_eV_per_atom": 4.97, "band_gap_eV": 2.29, "gap_is_direct": false, "least_direct_gap_eV": 2.35, "density_g_per_cm3": 1.63, "volume_Å3_per_atom": 9.79, "magnetic_order": "none", "covalent_groups_of_non_metals_per_formula_unit": {"C12H10N2O4S": 1}, "dimensions_of_bonding": 0, "is_polar": false, "nearest_neighbours_Å": {"H–N": 1.02, "C–H": 1.08, "O–N": 1.22, "C–C": 1.38, "O–S": 1.43}, "neighbours": {"C1, C2, C3, C4, C5, C6, C8, C10 and C11": "1 H at 1.08 Å and 2 C at 1.38 to 1.40 Å (C–C–C 119 to 121°)", "C7 and C9": "2 C at 1.39 to 1.42 Å and 1 N at 1.39 to 1.45 Å", "C12": "2 C at 1.39 Å (122° apart) and 1 S at 1.76 Å", "H1, H2, H3, H4, H5, H6, H7, H8 and H9": "1 C at 1.08 Å", "H10": "1 N at 1.02 Å, facing 1 O at 1.75 Å (N–H···O 135°)", "O1 and O4": "1 N at 1.22 to 1.25 Å", "O2 and O3": "1 S at 1.43 to 1.44 Å", "N1": "2 O at 1.22 and 1.25 Å (122° apart) and 1 C at 1.45 Å", "N2": "1 H at 1.02 Å, 1 C at 1.39 Å and 1 S at 1.66 Å (C–N–S 127°)", "S": "2 O at 1.43 and 1.44 Å (120° apart), 1 N at 1.66 Å and 1 C at 1.76 Å"}, "lowest_mixture_of_other_formulas": [{"formula": "C", "share_of_atoms": 0.397}, {"formula": "(NH4)2CO3·H2O", "space_group": "Pnma", "share_of_atoms": 0.293, "formation_energy_eV_per_atom": -0.855, "structure_is_from": "OQMD"}, {"formula": "(NH4)2SO4", "space_group": "Pna2_1", "share_of_atoms": 0.194, "formation_energy_eV_per_atom": -0.92, "structure_is_from": "the Materials Project"}, {"formula": "(NH4)2S5", "space_group": "P2_1/c", "share_of_atoms": 0.065, "formation_energy_eV_per_atom": -0.3, "structure_is_from": "the Materials Project"}, {"formula": "H2O", "space_group": "R-3", "share_of_atoms": 0.052, "formation_energy_eV_per_atom": -1.067, "structure_is_from": "the Materials Project"}], "energy_above_that_mixture_meV_per_atom": 361}, "structure": {"cell": {"a": 8.011, "b": 8.363, "c": 9.365, "alpha": 85.8, "beta": 68.79, "gamma": 76.26}, "sites": [["C", "2i", 0.0072, 0.3998, 0.2231], ["C", "2i", 0.0495, 0.5461, 0.1601], ["C", "2i", 0.1691, 0.1392, 0.537], ["C", "2i", 0.1245, 0.2515, 0.1562], ["C", "2i", 0.2271, 0.0321, 0.6392], ["C", "2i", 0.2431, 0.2767, 0.4857], ["C", "2i", 0.2064, 0.5451, 0.0306], ["C", "2i", 0.2819, 0.249, 0.0293], ["C", "2i", 0.327, 0.3953, 0.9619], ["C", "2i", 0.3583, 0.0617, 0.6923], ["C", "2i", 0.3747, 0.3072, 0.5369], ["C", "2i", 0.4306, 0.1994, 0.6402], ["H", "2i", -0.0365, 0.664, 0.2081], ["H", "2i", 0.1136, 0.5995, 0.6753], ["H", "2i", 0.065, 0.1171, 0.4975], ["H", "2i", 0.0971, 0.1344, 0.2034], ["H", "2i", 0.172, 0.9239, 0.6783], ["H", "2i", 0.1976, 0.361, 0.4068], ["H", "2i", 0.3729, 0.1323, 0.9833], ["H", "2i", 0.4048, 0.977, 0.7703], ["H", "2i", 0.4327, 0.4136, 0.497], ["H", "2i", 0.5029, 0.491, 0.2072], ["O", "2i", 0.12, 0.8279, 0.0258], ["O", "2i", 0.2767, 0.6841, 0.4138], ["O", "2i", 0.3395, 0.9008, 0.2169], ["O", "2i", 0.3798, 0.7099, 0.8582], ["N", "2i", 0.2361, 0.7041, 0.9692], ["N", "2i", 0.4831, 0.3942, 0.8334], ["S", "2i", 0.4046, 0.7587, 0.2936]], "relaxed_in": "r²SCAN+rVV10", "before_relaxation": {"source": "a measured one from the Crystallography Open Database", "space_group": "P-1", "cell": {"a": 8.018, "b": 8.569, "c": 9.992, "alpha": 86.05, "beta": 67.05, "gamma": 77.79}, "sites": [["C", "2i", 0.0465, 0.3936, 0.2115], ["C", "2i", 0.0815, 0.5348, 0.1442], ["C", "2i", 0.1571, 0.1349, 0.5639], ["C", "2i", 0.1598, 0.2529, 0.1464], ["C", "2i", 0.2211, 0.0329, 0.6522], ["C", "2i", 0.2279, 0.2709, 0.5131], ["C", "2i", 0.2284, 0.5344, 0.0121], ["C", "2i", 0.3077, 0.251, 0.0159], ["C", "2i", 0.3458, 0.3923, 0.944], ["C", "2i", 0.3575, 0.0637, 0.6933], ["C", "2i", 0.3632, 0.3039, 0.5522], ["C", "2i", 0.4268, 0.1999, 0.6419], ["H", "2i", 0.008, 0.633, 0.182], ["H", "2i", 0.057, 0.601, 0.698], ["H", "2i", 0.064, 0.118, 0.534], ["H", "2i", 0.14, 0.159, 0.195], ["H", "2i", 0.175, 0.94, 0.692], ["H", "2i", 0.185, 0.353, 0.45], ["H", "2i", 0.388, 0.152, 0.973], ["H", "2i", 0.402, 0.992, 0.759], ["H", "2i", 0.412, 0.401, 0.517], ["H", "2i", 0.499, 0.519, 0.222], ["O", "2i", 0.1459, 0.8091, 0.0105], ["O", "2i", 0.2752, 0.6835, 0.4296], ["O", "2i", 0.3313, 0.8905, 0.2414], ["O", "2i", 0.3834, 0.6995, 0.8326], ["N", "2i", 0.2541, 0.6906, 0.9479], ["N", "2i", 0.4968, 0.392, 0.8108], ["S", "2i", 0.4002, 0.7548, 0.3089]]}}, "measured": ["The calculation began from the structure of COD 4508166 (Perlovich et al., Crystal Growth & Design, 2013, doi:10.1021/cg400666v)."], "notes_on_the_results": {"notes": ["DFT reaches this structure both by itself and after a learned potential has taken the relaxation's first steps. No distortion of lower symmetry was looked for, except any that an order of spins or orbitals brings, so the crystal may be unstable against one.", "Its volume ends 8% smaller and its cell's c ends 6% shorter than in the measured structure from which it began. The calculation leaves out thermal and zero-point expansion.", "The strongest bonds, judged by their lengths, form separate C₁₂H₁₀O₄N₂S groups, and the shortest contact between those is H–H at 2.01 Å. Between atoms other than H it is O–O at 3.10 Å.", "No moments survive from a start with parallel spins.", "The band gap is indirect, from the zone-boundary point k = (0, 0.5, 0) to the zone-boundary point k = (0.5, 0, 0). The least direct gap lies at the zone-boundary point k = (0, 0, 0.5). Here k is in the reciprocal axes of the conventional cell."]}, "run_times": {"relaxation_and_ground_state": ["The learned potential PET-MAD, first guess at the structure, which DFT may not use (58 atoms): 60 s on 4 vCPUs (AMD EPYC).", "r²SCAN+rVV10 single point, 2 runs (58 atoms, 18 k-points, spin-polarised): 14 to 17 s each on 16 vCPUs.", "r²SCAN+rVV10 relaxation, 5 runs (58 atoms): from 16 s (80 k-points, 2 steps) to 61 s (18 k-points, 17 steps) on 16 vCPUs, summing to 2.8 min.", "r²SCAN+rVV10 single point with band energies, 2 runs (58 atoms, 18 k-points): 23 s (bands at 97 k-points) and 23 s (bands at 59 k-points) on 16 vCPUs (Intel Xeon).", "Together these used 69 vCPU-minutes."]}}